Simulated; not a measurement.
{"formula": "MgCdSi2As4", "space_group": "I-4", "property": "point defect", "of": {"defect": "Li on Mg's site"}, "method": {"name": "DD-RSH-CAM supercell at one k-point, with the atoms held where r²SCAN left them after a search in PBEsol, and corrected for its size", "program": "VASP 6.6.1, with our DFT code for the band gap and the permittivities, and pydefect 0.10.1 for the correction", "known_error": "Four deep acceptors' levels were 0.4 to 1.2 eV deeper than measured."}, "notes": ["Charges from +1 to −1 were calculated, in a supercell of 48 atoms whose images lie 10.8 Å apart. There, at one mean-value k-point, away from Γ, VASP relaxed eight defect structures with PBEsol, and then, with r²SCAN, the best at each charge that the defect held. A relaxation stops, often at its first step in the second functional, once it is predicted to gain under 4 meV more in the first or 8 meV in the second, and that gain is counted. One that runs out of steps may have up to 50 meV left. The size correction (after Kumagai and Oba) uses a static permittivity of 12.0 to 12.3 by axis.", "Only the nearest neighbours are listed, so longer bonds may be left out.", "The remaining notes are on the crystal's structure and ground state.", "The gap in r²SCAN is typically 20 to 30% too narrow, by our tests."], "caution": "Some of these results are doubtful; see the notes after them.", "values": {"host_band_gap_eV": 1.94, "stable_charges": [0, -1], "transition_levels": [{"charges": "0/-1", "above_valence_band_eV": null, "below_conduction_band_eV": null}]}, "structure": {"cell": {"a": 5.913, "c": 10.823}, "sites": [["Mg", "2a", 0, 0, 0], ["Cd", "2c", 0, 0.5, 0.25], ["Si", "2b", 0, 0, 0.5], ["Si", "2d", 0, 0.5, 0.75], ["As", "8g", 0.2114, 0.2535, 0.6229]], "relaxed_in": "r²SCAN", "starting_structure": "a calculated one from the Open Quantum Materials Database"}, "ground_state": {"method": "r²SCAN", "program": "our DFT code", "energy_above_hull_meV_per_atom": 0, "magnetic_order": "none"}, "notes_on_the_results": {"notes": ["VASP then ran DD-RSH-CAM on three of the defect's structures and on the perfect cell, with the atoms held. Those are the states that were stable in r²SCAN or might become so, and the hybrid hasn't tested any other charge. The valence-band top is the perfect cell's highest level, moved by r²SCAN's step from its k-point to the true top, and the gap of 1.9 eV is DD-RSH-CAM's by our DFT code. DD-RSH-CAM's share of exact exchange falls from 100% at short range to 10% at long range, which is the inverse of the crystal's electronic permittivity, and is half way between at 0.4 Å.", "A carrier is widely spread in the hybrid. In so small a cell its exchange with itself and the size correction then make its level too deep, so that isn't settled. In our tests such acceptors came out 0.15 to 0.35 eV deeper than measured.", "As the Fermi level rises through the gap, the defect's charge goes from 0 to −1. (0/−1) isn't settled, and came out 0.21 eV above the valence-band top and 1.73 eV below the conduction-band bottom. No positive state was found to be stable in the gap (though the crossing (+1/0) lies only 0.17 eV inside the valence band).", "Counting from the valence-band top, the study from r²SCAN's energies, in HSE06's gap of 1.9 eV, has (0/−1) shallow, about 0.033 eV from the valence-band top by a hydrogen-like model.", "At a charge of −1, it has 4 As at 2.50 Å, where Mg had 4 As at 2.61 Å. At a charge of 0, with one unpaired electron and 53% of the atoms' spin on four As, it has 4 As at 2.51 to 2.54 Å, where Mg had 4 As at 2.61 Å.", "At a charge of 0 a carrier has a wide orbital, which in so small a cell gains up to 0.18 eV too much by exchange with itself, so it may be bound that much less."]}, "run_times": {"this_property": ["Our DFT code, r²SCAN DFPT permittivity and Born charges with their ground state (8 atoms, 75 k-points, 7×7×7 k-mesh for the density and further k-points of its own for the field's response): 52 s on 16 vCPUs (AMD EPYC).", "Our DFT code, RPA@r²SCAN dielectric matrix at one q-point with its ground state (8 atoms, 4 k-points, 789 empty bands, 150 eV screening cutoff): 9 s on 16 vCPUs (AMD EPYC).", "Our DFT code, DD-RSH-CAM single point (8 atoms, 4×4×4 k-mesh): 43 s on 16 vCPUs (AMD EPYC).", "Our DFT code, DD-RSH-CAM's screened stand-in single point with band energies (8 atoms, 4×4×4 k-mesh, bands at 4 k-points): 39 s on 16 vCPUs (AMD EPYC).", "Our DFT code, r²SCAN single point (8 atoms, 4×4×4 k-mesh): 8 s on 4 vCPUs (Intel Xeon 6975P-C).", "Our DFT code, HSE06 single point with band energies (8 atoms, 4×4×4 k-mesh, bands at 4 k-points): 51 s on 16 vCPUs (Intel Xeon).", "Our DFT code, r²SCAN single point with band energies (8 atoms, 5×5×5 k-mesh, bands at 4 k-points): 10 s on 4 vCPUs (Intel Xeon Platinum 8259CL).", "Our DFT code, r²SCAN DFPT Γ-point phonons, permittivity and Born charges with their ground state (8 atoms, 75 k-points, 7×7×7 k-mesh for the density and further k-points of its own for the field's response): 2.8 min on 4 vCPUs (Intel Xeon 6975P-C).", "pydefect, finite-size charge corrections, 11 runs: 2 to 3 s each on 4 vCPUs, summing to 26 s.", "Its runs, timed or not, include those on the perfect crystal, and the semilocal search for the defect's structures."]}}